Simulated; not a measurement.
{"formula": "C18H13FO2", "space_group": "P2_1", "property": "spin–orbit splittings at the band edges", "method": {"name": "r²SCAN with spin–orbit coupling", "program": "dft", "known_error": "In our tests on 11 semiconductors with no atom heavier than tellurium, r²SCAN's split-off energies were typically 5% under the measured ones (in Carrier and Wei, arXiv:cond-mat/0403409), while its gaps are usually too narrow, and its spin splittings have had only one test against measurement (Sakano et al., arXiv:1205.3005)."}, "notes": ["The bands, and so the gap, were made self-consistent with spin–orbit coupling, with no atom moved.", "The remaining notes are on the crystal's structure and ground state.", "In a crystal of molecules, the gap in r²SCAN+rVV10 was typically 35 to 45% narrower than by G₀W₀ in our tests."], "values": {"r²SCAN_gap_without_the_coupling_eV": 2.08, "r²SCAN_gap_with_the_coupling_eV": 2.08, "valence_top_at": "Γ", "conduction_bottom_at": "Γ", "valence_spin_splitting_meV": 0, "valence_spin_splitting_coefficient_α_eV_Å": "under 0.05", "conduction_spin_splitting_meV": 0, "conduction_spin_splitting_coefficient_α_eV_Å": "under 0.05"}, "structure": {"cell": {"a": 9.014, "b": 6.147, "c": 11.929, "beta": 104.12}, "sites": [["C", "2a", 0.0122, -0.0252, 0.3286], ["C", "2a", 0.0417, 0.0713, 0.2313], ["C", "2a", 0.081, 0.0561, 0.4378], ["C", "2a", 0.1417, 0.2489, 0.2423], ["C", "2a", 0.17, 0.3445, 0.1356], ["C", "2a", 0.1808, 0.2323, 0.4496], ["C", "2a", 0.2115, 0.3286, 0.3525], ["C", "2a", 0.2357, 0.8209, 0.9983], ["C", "2a", 0.2378, 0.9071, 0.892], ["C", "2a", 0.2875, 0.5247, 0.1465], ["C", "2a", 0.3009, 0.6164, 0.0329], ["C", "2a", 0.3085, 0.7909, 0.816], ["C", "2a", 0.3124, 0.8731, 0.7065], ["C", "2a", 0.3708, 0.5, 0.9615], ["C", "2a", 0.3752, 0.584, 0.8522], ["C", "2a", 0.3795, 0.7575, 0.6332], ["C", "2a", 0.4432, 0.4668, 0.7757], ["C", "2a", 0.4441, 0.555, 0.6709], ["H", "2a", -0.0134, 0.0132, 0.1454], ["H", "2a", 0.0655, 0.3375, 0.6816], ["H", "2a", 0.0568, -0.0185, 0.5138], ["H", "2a", 0.1448, 0.1761, 0.918], ["H", "2a", 0.1789, 0.9094, 0.0543], ["H", "2a", 0.2345, 0.2958, 0.5345], ["H", "2a", 0.2591, 0.6526, 0.2017], ["H", "2a", 0.2898, 0.4651, 0.3634], ["H", "2a", 0.2621, 0.031, 0.6811], ["H", "2a", 0.3967, 0.455, 0.1948], ["H", "2a", 0.3837, 0.8189, 0.549], ["H", "2a", 0.4211, 0.3419, 0.9872], ["H", "2a", 0.4923, 0.3081, 0.8001], ["O", "2a", 0.1016, 0.274, 0.0409], ["O", "2a", 0.1716, 0.0986, 0.8537], ["F", "2a", 0.4905, 0.9409, 0.4017]], "relaxed_in": "r²SCAN+rVV10", "starting_structure": "a measured one from the Crystallography Open Database"}, "ground_state": {"method": "r²SCAN+rVV10", "program": "dft", "energy_above_hull_meV_per_atom": 197, "magnetic_order": "none"}, "notes_on_the_results": {"notes": ["Without the coupling, neither edge is a threefold level that lies clear of the other bands, so no split-off energy is given.", "Spins at the valence edge: the band's two branches lie within 1 meV of each other. Near Γ they have no splitting that is linear in k, or one with a coefficient under 0.05 eV Å.", "Spins at the conduction edge: the band's two branches lie within 1 meV of each other. Near Γ they have no splitting that is linear in k, or one with a coefficient under 0.05 eV Å.", "The remaining notes are on the crystal's structure and ground state.", "Its volume ends 6% smaller than in the measured structure from which it began. The calculation leaves out thermal and zero-point expansion."]}, "run_times": {"this_property": ["r²SCAN single point, 2 runs (68 atoms): 15 s (18 k-points) and 32 s (60 k-points) on 16 vCPUs (Intel Xeon).", "r²SCAN single point with band energies, 2 runs (68 atoms, 18 k-points): 14 s (bands at 5 k-points) and 40 s (bands at 55 k-points) on 16 vCPUs (Intel Xeon).", "r²SCAN+SOC single point with band energies (68 atoms, 18 k-points, with a search for the band edges over many further k-points): 5.1 min on 16 vCPUs (Intel Xeon).", "Together these used 1.8 vCPU-hours."]}}